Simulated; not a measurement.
{"formula": "HfZr4O", "space_group": "C2/c", "property": "Bader charges", "method": {"name": "r²SCAN, with Bader's analysis of the density", "program": "our DFT code", "known_error": "In our tests on over 100 crystals, our DFT code's and VASP's mean charges of an element differed by 0.01 e in the median, and by about 0.3 e at most, in perchlorates, where our DFT code's match a calculation with all the electrons."}, "notes": ["Sites are numbered by element in the order of the structure's list, and are given only where an element's atoms differ by 0.05 e or more.", "A Bader charge is not an oxidation state: in a salt it's usually smaller, and in an alloy it also counts how the atoms share the space.", "Our own script averages the atoms' charges, and gives any maximum of the density on a bond between two like atoms of a non-metal or metalloid to those atoms.", "Electrons between the atoms, as in an electride, count as an atom's unless the density has a maximum there.", "The values leave out spin–orbit coupling."], "values": {"mean_charges_e": {"Hf": -0.47, "Zr": 0.49, "O": -1.5}, "charges_of_unlike_sites_e": {"Zr1": 0.37, "Zr2": 0.61}, "mean_basin_volumes_Å3": {"Hf": 26.4, "Zr": 20.4, "O": 10.2}}, "structure": {"cell": {"a": 14.233, "b": 5.654, "c": 6.08, "beta": 104.61}, "sites": [["Hf", "4e", 0, 0.0855, 0.25], ["Zr", "8f", 0.0995, 0.4111, 0.9483], ["Zr", "8f", 0.2021, 0.0786, 0.6532], ["O", "4c", 0.25, 0.25, 0]], "relaxed_in": "r²SCAN", "starting_structure": "a calculated one from the Alexandria database"}, "ground_state": {"method": "r²SCAN", "program": "our DFT code", "energy_above_hull_meV_per_atom": 24, "magnetic_order": "none"}, "run_times": {"this_property": ["Our DFT code, r²SCAN single point with Bader charges (12 atoms, 405 k-points): 31 s on 16 vCPUs (AMD EPYC)."]}}